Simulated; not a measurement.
{"defect": "interstitial O", "stack": "amorphous HfO₂ between TaN(001) electrodes", "series": ["Interstitial O, in a stack of amorphous HfO₂ between TaN(001) electrodes, by its depth", "Interstitials in the middle of the oxide, in a stack of amorphous HfO₂ between TaN(001) electrodes, by the element", "Interstitial O in the middle of the oxide, for amorphous HfO₂ between electrodes, by the electrode"], "model": "The clean cell has 301 atoms and an area of 126 Å², with sides of 11.2 and 11.2 Å. It repeats the electrode and the oxide with no vacuum, so it's a shorted capacitor with two interfaces, whose outer planes of metal are 18.6 Å apart. The electrode is 5 atomic planes of stoichiometric rock-salt TaN(001). It has r²SCAN's lattice. The oxide has its exact formula, with no further oxygen for the electrode. So thin a glass lies partly in layers along the electrodes. The learned potential PET-MAD melted the oxide and cooled it over 19 ps to its bulk's density, with springs that kept the electrode whole and the layers from mixing. r²SCAN took the lowest of 3 such stacks, moved oxygen between its faces and its middle to let out a frozen charge, tried 28 local disturbances on it (none of the last round lowered it by over 0.06 eV), and relaxed its atoms and period. It is one model, and a real interface has many structures. A barrier comes from a straight line through the oxide's inner potentials, extended towards the metal, though in a glass they can bend. ", "method": "Plane-wave PAW DFT, with waves that fade out about a cutoff of 510 eV and end at 561, a shifted 2×2×1 k-mesh and 0.2 eV of Gaussian smearing, extrapolated to none. The meta-GGA r²SCAN and the screened hybrid HSE06 each relaxed all the atoms, and the meta-GGA LAK is a single point on r²SCAN's structures. Each functional's last run had a search for lower electronic states, and a free spin unless a note says otherwise. A hybrid gives the oxide the widest gap of these, and is the least suited to the metal. The learned potential PET-MAD relaxed 40 starts at this site. r²SCAN relaxed 3 of the resulting forms, and then the lowest with its ions moved as for a higher and a lower charge. HSE06 began from r²SCAN's lowest, from any near rival of another charge, and with those moves if a level lay near the Fermi level. Before r²SCAN's lowest form was chosen, another learned potential relaxed 64 distortions of the best so far, and r²SCAN relaxed 1 of the new forms that it gave. The lattice is the clean stack's. Every formation energy includes r²SCAN's step to a 4×4×1 mesh, which is −0.01 eV. The oxide's band edges are its bulk's in the same functional, lined up by the potential at its inner atoms. A glass's lie in the tails of its bands. The cell is neutral, so any charge on the defect comes from the electrodes, whose Fermi level sets it. Every value is for this cell's 8.0 × 10¹³ defects per cm², with no correction to a lone defect. Inside the oxide that density favours smaller charges, lowers a positive defect's levels and raises a negative one's. No value has vibrations or temperature.", "known_errors": "Against 10 measured barriers for electrons, in stacks with stoichiometric interfaces, HSE06 was 1.34 eV off on average (42% of their size), mostly too low. That failed our check, as it did no better between like cases than predicting no change. Against 8 measured barriers for electrons, in stacks with oxidised interfaces, HSE06 was 0.80 eV off on average (25% of their size), mostly too low. That failed our check, as it did no better between like cases than predicting no change. A defect's shift of the barrier had the measured sign in 9 of 9 cases in HSE06, as a median over sites, though 7 of those medians were under 0.1 eV. No formation energy or size of a shift was checked. Where this model's barriers differ from a real gate's, a defect inside the oxide can take another charge there, and its energy differs by about its charge times that. In r²SCAN, doubling the cell's area (at one k-point) lowered the formation energies of charged defects inside the oxide by 0.07 to 0.21 eV in HfO₂ (four cases, averaging 3.5% of their mean size) and by 0.4 to 0.5 eV in SiO₂ (three, 23%). It moved two in amorphous Al₂O₃ by −0.1 and +0.7 eV, the second of which had rebuilt the small cell's glass, and two at an interface by up to 0.06 eV. A harder search, from other random starts, agreed within 0.02 eV in 22 of 23 sampled cases, and lowered one O vacancy in a glass by 1.4 eV (23%). Both used only PET-MAD. Further starts from another learned potential lowered 5 of 50 cases by over 0.1 eV, by a median of 0.4 eV (19%) and up to 4.8, and the method says whether this case had those. No search annealed, so a lower form can still be missed, above all in a glass.", "notes": ["The values in HSE06 are of another structure than r²SCAN's lowest, which doesn't have the same rearrangement.", "In HSE06 the bonding also changed over 5 Å from the defect (5 bonds), which is particular to this model, and the bands' shifts include that dipole.", "Only places within 3 to 4 Å of one void were tried, and in a glass a search from 1 Å away has ended half an eV apart."], "conventions": "A formation energy exchanges atoms with O₂ molecules. Edges and peaks count from the Fermi level, and the near atoms' places from the defect, with z rising through the oxide from interface 1 to 2. The barrier runs from the Fermi level to the oxide's conduction edge, and HSE06's is for its own relaxed stack. The bands' shift fades towards a far electrode because the two are shorted. A peak is one in the density of Kohn–Sham states on the oxide's atoms near the defect, between −5 and +2.8 eV, and isn't a charge transition level. An orbital of both spins that lay wholly on those atoms would count as two states. The defect's charge state counts from the clean site, and is inferred from the count of electrons, the spin and the electrode's gain of Bader electrons, where those agree. Other charge states are given if they were found within 0.7 eV in r²SCAN, or 0.35 in HSE06. The electrode's gain is a tenth to four fifths of the charge, since the oxide's polarisation offsets part of it, and its outer layer can take part.", "formation_energy_eV": {"HSE06": -3.76, "LAK": -3.93, "r²SCAN": -4.0}, "inferred_charge_state": {"HSE06": "not clear", "LAK": "not clear", "r²SCAN": "not clear"}, "agreement_of_the_functionals": {"formation_energy": "the same sign in all, with a spread of 0.24 eV, or 6% of its mean size"}, "relaxed_structure": {"HSE06": {"bonds_angstrom": {"O302": {"Hf274": 2.03, "Hf300": 2.06, "Hf227": 2.31, "Hf280": 2.51}}, "new_bonds_between_host_atoms_angstrom": {"O135–Hf274": 2.54, "O136–Hf154": 2.08, "Hf201–O236": 2.68, "Hf221–O288": 2.76, "O247–Hf289": 2.33}, "broken_bonds_angstrom": {"O131–Hf274": 3.39, "O131–Hf300": 3.53, "O136–Hf274": 3.24, "Hf164–O187": 2.98, "O168–Hf216": 2.94, "O172–Hf221": 2.99, "Hf221–O242": 3.58, "Hf237–O247": 2.98}, "largest_move_of_a_host_atom_angstrom": {"within 5 Å": 1.25, "beyond": 0.48}, "near_atoms_angstrom": {"O302": [0.0, 0.0, 0.0], "Hf274": [0.05, 1.86, -0.82], "Hf300": [-0.77, -0.44, 1.87], "Hf227": [-1.74, -1.0, -1.16], "O136": [-2.41, 0.16, 0.42], "Hf280": [2.03, -0.99, -1.1], "O295": [0.15, -1.41, -2.08], "O131": [2.49, -0.07, 0.56], "O264": [-1.1, 0.78, -2.24], "O260": [1.51, 0.99, -2.03], "O228": [-1.39, -2.22, 0.71], "O238": [0.76, -1.79, 1.99], "O171": [1.34, 2.63, 0.51], "O242": [0.44, 0.91, 3.14], "O137": [-2.0, 0.64, 3.12], "Hf221": [3.27, 1.56, 1.05], "Hf196": [0.46, -0.03, -3.74]}}, "r²SCAN": {"bonds_angstrom": {"O302": {"Hf300": 2.01, "Hf274": 2.02, "Hf227": 2.26}}, "new_bonds_between_host_atoms_angstrom": {"O136–Hf154": 2.05, "O136–Hf164": 2.2}, "broken_bonds_angstrom": {"O136–Hf274": 4.19, "O136–Hf300": 3.96, "Hf164–O187": 3.11, "Hf164–O193": 2.84}, "largest_move_of_a_host_atom_angstrom": {"within 5 Å": 2.48, "beyond": 0.27}}}, "other_minima_without_the_electronic_search": {"r²SCAN": [{"eV_higher": 0.05, "bonded_to": "four Hf", "spin_in_the_oxide_muB": 0.5}, {"eV_higher": 0.12, "bonded_to": "three Hf", "spin_in_the_oxide_muB": 0.3}, {"eV_higher": 4.74, "bonded_to": "two Hf and one O"}]}, "electrons": {"HSE06": {"oxide_edges_nearest_the_defect_in_the_clean_stack_eV": {"valence": -4.32}, "those_edges_as_the_layer_of_defects_shifts_them_eV": {"valence": -4.13, "conduction": 1.43}, "peaks_that_it_adds_in_that_gap": [{"eV": 1.04, "state": "empty", "states_on_the_near_atoms": 0.5, "mostly_on": ["Hf196", "Hf280", "Hf274"]}], "bader_electrons_gained_by_the_electrode": -0.44, "bader_charges": {"O302": -1.38, "Hf274": 2.77, "Hf300": 2.77, "Hf227": 2.77, "Hf280": 2.64}, "their_changes_from_the_clean_stack": {"Hf274": 0.01, "Hf300": 0.0, "Hf227": 0.01, "Hf280": 0.24}, "spin_on_the_near_atoms_muB": 0.49, "shift_of_the_oxide's_bands_eV_by_distance_from_that_interface": {"4 Å": 0.18, "7 Å": 0.2, "10 Å": 0.18, "12 Å": 0.13, "15 Å": 0.08}}, "LAK": {"oxide_edges_nearest_the_defect_in_the_clean_stack_eV": {"valence": -3.7}, "those_edges_as_the_layer_of_defects_shifts_them_eV": {"valence": -3.52, "conduction": 1.07}, "peaks_that_it_adds_in_that_gap": "none found", "bader_electrons_gained_by_the_electrode": -0.49, "bader_charges": {"O302": -1.35, "Hf300": 2.77, "Hf274": 2.76, "Hf227": 2.78}, "their_changes_from_the_clean_stack": {"Hf300": 0.0, "Hf274": 0.0, "Hf227": 0.01}, "spin_on_the_near_atoms_muB": 0.06, "shift_of_the_oxide's_bands_eV_by_distance_from_that_interface": {"4 Å": 0.15, "7 Å": 0.18, "10 Å": 0.19, "12 Å": 0.13, "15 Å": 0.08}}, "r²SCAN": {"oxide_edges_nearest_the_defect_in_the_clean_stack_eV": {"valence": -3.57}, "those_edges_as_the_layer_of_defects_shifts_them_eV": {"valence": -3.38, "conduction": 1.06}, "peaks_that_it_adds_in_that_gap": "none found", "bader_electrons_gained_by_the_electrode": -0.48, "bader_charges": {"O302": -1.33, "Hf300": 2.72, "Hf274": 2.71, "Hf227": 2.73}, "their_changes_from_the_clean_stack": {"Hf300": 0.0, "Hf274": 0.0, "Hf227": 0.01}, "spin_on_the_near_atoms_muB": 0.06, "shift_of_the_oxide's_bands_eV_by_distance_from_that_interface": {"4 Å": 0.16, "7 Å": 0.18, "10 Å": 0.19, "12 Å": 0.13, "15 Å": 0.08}}}, "run_times": ["search of the defect's forms with the learned potential PET-MAD (302 atoms): 733 s on 16 vCPUs (AMD EPYC).", "relaxation with r²SCAN, 9 runs (301 to 302 atoms): 140 to 5,458 s each on 32 vCPUs (AMD EPYC, AMD EPYC 9755, Intel Xeon).", "single point with r²SCAN, 4 runs (301 to 302 atoms): 437 to 3,339 s each on 32 vCPUs (AMD EPYC, AMD EPYC 9755).", "relaxations with a learned potential, and not DFT (302 atoms): 15 s on one shared H100.", "single point with r²SCAN (302 atoms): 1,479 s on 60 vCPUs (Intel Xeon).", "single point with HSE06, 2 runs (301 atoms): 286 to 314 s each on one H200.", "relaxation with HSE06, 3 runs (301 to 302 atoms): 71 to 170 s each on one H100.", "single point with HSE06 (302 atoms): 340 s on one H100.", "relaxation with HSE06 (301 atoms): 2,564 s on 60 vCPUs (AMD EPYC).", "single point with LAK, 3 runs (301 to 302 atoms): 1,322 to 4,054 s each on 32 vCPUs (AMD EPYC, AMD EPYC 9755, Intel Xeon)."]}